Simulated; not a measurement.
{"formula": "LiCoFeO4", "space_group": "Imma", "property": "effective masses", "method": {"name": "r²SCAN+U without spin–orbit coupling or phonons, as the bare bands' conductivity masses, averaged over each edge's carriers at 300 K", "program": "The DFT code and BoltzTraP2 26.3.1"}, "notes": ["A carrier's mass is the harmonic mean over directions.", "The distance to the next band is the least at one k-point, among the states within 0.1 eV of the edge.", "The moments are held in their order, which a real crystal may have lost at 300 K. Another order, even of nearly the same energy, can halve or double a heavy mass.", "Values are capped at 50 mₑ. A heavier mass is only rough, and the interpolation's noise can make it far too light.", "These masses can depend strongly on the U, and with the same U two codes differed by a quarter in one of our tests. Real carriers in such a crystal may hop as small polarons, which are left out.", "The remaining notes are on the crystal's structure and ground state.", "In our tests on oxides, the gap in r²SCAN with a U missed measured ones by 0.5 eV on average, and was about as often too wide as too narrow.", "r²SCAN+U can choose the wrong magnetic order, or give one to a crystal that really has none."], "caution": "Some of these results are doubtful; see the notes after them.", "values": {"electron_mass_mₑ": 1.4, "electron_masses_by_direction_mₑ": {"along b": 0.97, "along a": 1.5, "along c": 2.0}, "electron_density_of_states_mass_mₑ": 2.5, "effective_density_of_conduction_states_at_300_K_per_cm3": 9.8e+19, "distance_to_the_next_conduction_band_of_its_spin_eV": 0.0, "hole_mass_mₑ": 3.2, "hole_masses_by_direction_mₑ": {"along b": 1.6, "along a": 3.4, "along c": "over 50"}, "hole_density_of_states_mass_mₑ": 6.9, "effective_density_of_valence_states_at_300_K_per_cm3": 4.5e+20, "distance_to_the_next_valence_band_of_its_spin_eV": 0.0}, "structure": {"cell": {"a": 5.685, "b": 5.723, "c": 7.878}, "sites": [["Li", "4e", 0, 0.25, 0.6285], ["Co", "4c", 0.25, 0.25, 0.25], ["Fe", "4a", 0, 0, 0], ["O", "8h", 0, 0.0279, 0.2348], ["O", "8i", 0.2211, 0.25, 0.0079]], "relaxed_in": "r²SCAN+U (U = 2.3 eV on Co and 2.5 eV on Fe)", "starting_structure": "a calculated one from the Materials Project"}, "ground_state": {"method": "r²SCAN+U", "program": "dft", "energy_above_hull_meV_per_atom": 56, "magnetic_order": "antiferromagnetic"}, "notes_on_the_results": {"notes": ["Holes: 1.57 mₑ along b, 3.39 along a and 170 along c, with a harmonic mean of 3.19. Their density-of-states mass, with all bands and valleys, is 6.88 mₑ. Two bands of one spin meet at the edge, to within 5 meV.", "HSE06 puts a band edge in another valley, so the masses may differ from these.", "The gap of these bands, 1.71 eV, is well under HSE06's, 2.94, but HSE06 can overstate the gaps of such compounds, so either may be the nearer.", "The magnetic cell is twice as large as the crystal's primitive cell. That folds the bands, so the next band can be the same one, brought from another wavevector.", "The remaining notes are on the crystal's structure and ground state.", "Learned potentials relaxed some other structures of this formula and put them higher, and DFT didn't calculate them, so one may still be lower."], "on_the_method": {"known_error": "We have no test on magnets or on bands as narrow as its holes', whose masses depend strongly on the functional and the U, and whose real carriers often hop as small polarons."}}, "run_times": {"this_property": ["r²SCAN+U single point with band energies, 6 runs (28 atoms, 150 k-points, spin-polarised): from 28 s (bands at 45 k-points) to 1.8 min (bands at 200 k-points) on 16 vCPUs (Intel Xeon), summing to 7.2 min.", "BoltzTraP2, band interpolation and Boltzmann transport (28 atoms, 24 bands, 463 irreducible k-points): 13 s on 4 vCPUs (AMD EPYC).", "Together these used 1.9 vCPU-hours."]}}